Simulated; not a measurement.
{"fragment": "O3", "formula": "O3", "covered_by": "acac*, 3 in the cell, or 1.8 a nm²", "abbreviations": {"acac": "acetylacetonate, C5H7O2"}, "face": "Ru(10-15)", "about": "Part of a network of reactions for the thermal atomic layer deposition of Ru on itself. The slab was cut from the crystal at rev-vdW-DF2's lattice (a = 2.711, c = 4.276 Å), and is 7.2 Å thick, with its lowest 50% of atoms held. It has narrow (0001) terraces, between steps of both close-packed sorts. In rev-vdW-DF2's tests of this slab with Cl, CO and an adatom, a finer k-mesh than the energies' moved an energy of adsorption by up to 0.01 eV (0.6%), a wider cell (where the site was the same) by 0.01 eV (0.6%), and more held layers by 0.13 eV (7.0%), where the percentages are of those energies' mean size.", "method": "Plane-wave PAW DFT in our DFT code. rev-vdW-DF2 made the structures and vibrations, from starts that learned potentials proposed, and r²SCAN+rVV10, optB88-vdW and RPBE are single points on those structures. optB88-vdW is close kin to rev-vdW-DF2, so their agreement shows little. RPBE has no dispersion, so it binds large fragments too weakly, to the slab and to each other. A star marks what is adsorbed. Energies are electronic, with no zero-point energy unless they say so. PET-MAD ran with D3 dispersion. The slab is Ru100, with its lowest 50 atoms held, in a cell of 1.69 nm² by 27.5 Å, with a dipole correction. Its k-mesh is 2×2 shifted for structures and 2×2 shifted for energies, which are extrapolated from a Gaussian smearing of 0.2 eV. Each energy had a search for lower electronic states. rev-vdW-DF2's also tested for a magnet, and the other methods have spin only where it found one. In a bond or a structure the slab's atoms are marked (s) and the layer's (l), and z is from the slab's highest atom under the layer alone. Atoms count as bonded within 1.22 times the sum of their covalent radii plus 0.1 Å, and hollows of different stacking aren't told apart. Wavenumbers are with the slab held still, so by the reduced mass the stretch of a bond to one of its atoms is too low, by up to about half where that atom is much the lighter. The layer is held still too, so the stretch of a heavy atom's bond to one of its light atoms can be several times too low. The layer's copies are spectators, and whatever the equation names is added to them. Every structure has that same count, which stay whole on the slab but are arranged anew, and its energy is taken against the layer alone, as its own search arranged it, which needn't be the lowest way. What is added can squeeze the spectators into the rest of a small cell, which can cost more than on a wide face at this coverage. Only a metal atom that is added, bare or in a complex, may bond to spectators, and not if one of its ligands is their like. Any other bond to one counts as another species, and so as another step. Whether such a layer would form, or last at a process's temperature, isn't tested here.", "the_layer_alone_in_rev-vdW-DF2": {"copies_by_their_bonds": {"C to 1 Ru (×2); O to 1 Ru; O to 2 Ru": 1, "O to 2 Ru (×2)": 1, "C to 1 Ru (×2); O to 1 Ru (×2)": 1}}, "known_errors": ["Against 9 binding energies of H, O and small molecules on Ru, Rh and Ir, derived from measurements, the mean absolute error was 0.33 eV (29% of the mean size) in rev-vdW-DF2, 0.49 (43%) in r²SCAN+rVV10, 0.33 (29%) in optB88-vdW and 0.29 (25%) in RPBE. In rev-vdW-DF2, all of them were too strong. RPBE's error is mostly that of NH₃ and two alkanes, which it binds too weakly or not at all. In rev-vdW-DF2, 7 differences between them of over 0.2 eV (0.61 on average) were 25% off, and 100% had the right sign. So rev-vdW-DF2 missed our pass mark (0.2 eV and 25%, with differences under 50% off and 85% right in sign). Trends between faces are barely tested. No measured case had a halogen, a precursor or a large ligand, or was on Mo or a compound.", "That check is of clean faces. Among spectators only two values were checked, water's binding among O on Ru and CO's barrier to burning among O on Rh (with 0.44 of a layer, against the measured 0.5), and the mean absolute error was 0.18 eV (20% of the mean size) in rev-vdW-DF2, 0.33 (37%) in r²SCAN+rVV10, 0.18 (21%) in optB88-vdW and 0.27 (30%) in RPBE. These are too few for a pass.", "A lower arrangement may exist. A fragment that is no step's reactant has seldom had such a start.", "Of 161 random states and tops on covered faces, a search twice as long from another seed found one lower by over 0.1 eV for 29 (18%), by 1.12 eV at most, and only a higher one for 25. It found one for 1 of the 2 that had none.", "In 14 random cases with no spin in the narrower cells, VASP's r²SCAN+rVV10 gave the saddles' heights over their two ends within 0.008 eV of this program's on average (1.0% of their mean size), and 0.04 eV at worst."], "search": "The learned potential PET-MAD relaxed 56 starts, and then 32 changes to the lowest. The starts brought the free molecule down onto the layer or into a hole in it, or took its poses from the clean face, so a lower form may lie behind a barrier. Some were set aside, as it broke up (33 starts); it bonded to a spectator (3 starts). Another learned potential relaxed the lowest again. DFT relaxed 5 of the proposed structures.", "reaction": "O3(g) → O3*", "its_energy_eV": {"covered": {"rev-vdW-DF2": -0.74, "r²SCAN+rVV10": -0.87, "optB88-vdW": -0.83, "RPBE": -0.51, "range": "0.36 eV, 49% of their mean size (0.13 eV without RPBE)", "signs": "agree"}, "clean": {"rev-vdW-DF2": -4.0, "r²SCAN+rVV10": -4.37, "optB88-vdW": -4.08, "RPBE": -3.33}}, "entrance": "PET-MAD pressed the molecule through the layer onto the slab and lifted it off in several ways, and DFT relaxed only the highest point of the lowest one or two, with the height of its centre held and springs that keep its bonds from stretching far, which can raise it. A point whose layer then moved by over 0.8 Å is passed over, so the easiest way in may be lower. It lay 6.8 Å from the slab, and at -0.64 eV against the free molecule in rev-vdW-DF2. So no clear barrier over the gas was seen, but the potential may hide one further in. The layer moved by up to 0.7 Å in that relaxation, so a point further in may lie higher.", "in_rev-vdW-DF2": {"bonded": "it lies clear of the slab", "bonded_on_the_clean_face": "O to 1 Ru (×2)", "bonds_to_the_slab_Å": "none, and the nearest contact is 5.12 Å", "own_bonds_Å": {"O1–O2": 1.31, "O2–O3": 1.31}, "bader_charge_e": -0.45, "bader_charges_e": {"O1": -0.29, "O2": 0.13, "O3": -0.28}, "work_function_eV": {"the_layer_alone": 4.04, "with_it": 4.99}, "moment_of_the_cell_μB": 0.48, "wavenumbers_cm-1": "22 25 63 73 74 120 655 936 1049", "to_the_nearest_spectators_Å": ["O1–H(l) 2.23", "O3–H(l) 2.56", "O3–H(l) 5.25"], "structure_Å": "O1 0.00 0.00 4.72; O2 -0.06 -1.05 5.51; O3 -0.82 -2.04 5.09; H(l) -1.88 -0.09 3.52; H(l) -0.43 -1.56 2.61; H(l) -5.47 -2.58 2.72"}, "notes": ["Some of the clean face's values are from a cell of another width.", "O3* is bound differently on the clean face (O to 1 Ru (×2)), so the two faces' values are of unlike states."], "doubts": ["Some of these results are doubtful; see the notes after them."], "notes_on_the_results": {"doubts": ["O3* had the program's warning on its electronic state: unconfirmed state.", "O3* has no bond to the surface, but a Bader charge of -0.45 e in rev-vdW-DF2. The energy of such a transfer of charge depends on the cell's area, and these functionals tend to overstate it.", "In rev-vdW-DF2 4 of 5 starts of O3* didn't stay as they were. The lowest of those became 3 O*, 7.53 eV below the given state, which may be short-lived.", "On PET-MAD 36 of 56 starts of O3* broke up, so it may split where it reaches the slab, as most of those starts put it in a ready hole in the layer. Its state is only the lowest that stayed whole.", "In rev-vdW-DF2 1 of 2 starts of O3* on the clean face didn't stay as they were. The lowest of those became O2* + O*, 2.28 eV below the given state, which may be short-lived.", "On PET-MAD 47 of 48 starts of O3* on the clean face broke up, so it may split as it lands. Its state is only the lowest that stayed whole."]}, "run_times": ["a search for a fragment's layers with the learned potential PET-MAD (240 atoms): 7,437 s on 16 vCPUs (AMD EPYC).", "anneals by molecular dynamics, and relaxations with a learned potential, and not DFT (142 atoms): 126 s on one shared H100.", "relaxations with a learned potential, and not DFT, 2 runs (142 to 145 atoms): 3 s each on one shared H100.", "rev-vdW-DF2 relaxation of a slab in our DFT code, 13 runs (142 to 145 atoms): 330 to 1,916 s each on 16 vCPUs (AMD EPYC, Intel Xeon).", "rev-vdW-DF2 single point on a slab in our DFT code, with a search for lower electronic states, 6 runs (142 to 145 atoms): 68 to 5,001 s each on 16 vCPUs (AMD EPYC, Intel Xeon).", "a search for a fragment's poses with the learned potential PET-MAD (103 atoms): 1,063 s on 16 vCPUs (AMD EPYC).", "a search for a fragment's poses among spectators with the learned potential PET-MAD (145 atoms): 2,971 s on 16 vCPUs (Intel Xeon).", "r²SCAN+rVV10 single point on a slab in our DFT code, with a search for lower electronic states, 3 runs (142 to 145 atoms): 334 to 7,359 s each on 16 vCPUs (AMD EPYC, Intel Xeon).", "optB88-vdW single point on a slab in our DFT code, with a search for lower electronic states, 4 runs (142 to 145 atoms): 110 to 1,972 s each on 16 vCPUs (AMD EPYC, Intel Xeon).", "RPBE single point on a slab in our DFT code, with a search for lower electronic states, 4 runs (142 to 145 atoms): 64 to 1,306 s each on 16 vCPUs (AMD EPYC, Intel Xeon).", "rev-vdW-DF2 relaxation with a molecule's height held in our DFT code, with the learned potential PET-MAD choosing the steps, 2 runs (145 atoms): 1,219 to 1,521 s each on 16 vCPUs (Intel Xeon).", "rev-vdW-DF2 force constants of an adsorbate by finite differences in our DFT code (145 atoms): 1,266 s on 16 vCPUs (AMD EPYC).", "a single point in our DFT code, with no result as it passed its time limit: 10,804 s on 16 vCPUs (Intel Xeon).", "r²SCAN+rVV10 single point on a slab in our DFT code, with a search for lower electronic states (145 atoms): 6,841 s on 32 vCPUs (Intel Xeon)."]}